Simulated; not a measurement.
{"formula": "Sr2Zn2Ga", "space_group": "C2/c", "property": "optical response and colour of a metal", "method": {"name": "r²SCAN", "program": "dft", "known_error": "In our tests on 21 metals, its reflectance near 633 nm missed the measured one by 4 percentage points in the median, but by 19 to 28 in copper, TiN and AuAl₂, and in an earlier test by 38 in VN."}, "notes": ["The spectrum is that of independent particles, without local fields or spin–orbit coupling. The free electrons' damping isn't calculated, but taken as 0.1 eV. The transitions between bands are smeared by 0.1 eV, and their lifetimes, which would smooth peaks and dips, are left out.", "A reflectance is a flat surface's at normal incidence, and the colour is that of its mirror reflection in daylight. They and ε are means over polarisations. The film is free-standing and has that mean ε, and the sunlight is AM1.5G. The sphere is far smaller than the wavelength, and a value for a range is a mean over photon energy.", "The lowest plasmon is taken as the first energy at which ε₁ rises through zero with an ε₂ under 2, or under 5 if that zero is sharp. The strongest peak of energy loss can lie far higher. Over 8 eV ε₁ often grazes zero, so the plasmon can be many eV wide, and another zero could have counted. Its energy hasn't been tested against measurement."], "values": {"unscreened_plasma_energy_of_free_electrons_eV": 2.79, "least_unscreened_plasma_energy_over_polarisations_eV": 2.18, "polarisation_of_plasmon_and_onset": "in the direction in which the crystal conducts best", "lowest_plasmon_eV": 10.66, "interband_onset_eV": null, "reflectance_percent": {"450 nm": 53, "550 nm": 61, "633 nm": 65, "650 nm": 66}, "permittivity_at_633_nm": {"ε1": -9.3, "ε2": 15}, "interband_ε2": {"0.5 eV": 70, "0.75 eV": 56, "1 eV": 45, "1.25 eV": 32, "1.5 eV": 25, "2 eV": 14, "3 eV": 7.9, "5 eV": 4.3}, "plasmonic_quality_−ε1/ε2_at_633_nm": 0.62, "colour_CIELAB": {"L*": 82, "a*": 1, "b*": 7, "C*": 7}, "sunlight_absorbed_by_an_opaque_piece_percent": 37, "daylight_through_a_10_nm_film_percent": 33, "width_of_hyperbolic_range_eV": 0.0, "absorption_of_a_small_sphere_in_water_um2_per_um3": {"400 to 700 nm": 25, "700 to 1350 nm": 4.6}, "mean_interband_ε2_from_800_to_2500_nm": 44}, "structure": {"cell": {"a": 10.146, "b": 6.144, "c": 8.411, "beta": 101.36}, "sites": [["Sr", "8f", 0.1519, 0.1254, 0.1537], ["Zn", "8f", 0.1298, 0.3676, 0.5012], ["Ga", "4e", 0, 0.614, 0.25]], "relaxed_in": "r²SCAN", "starting_structure": "a calculated one from the Alexandria database"}, "ground_state": {"method": "r²SCAN", "program": "dft", "energy_above_hull_meV_per_atom": 41, "magnetic_order": "none"}, "notes_on_the_results": {"notes": ["The free electrons' plasma energy is 2.79 eV (3.2 at 31° from c, 2.8 at 42° from a and 2.2 along b). The plasmon is given for light polarised in the direction in which the crystal conducts best. With the transitions between bands, the lowest plasmon lies at 10.66 eV, where that polarisation's ε₁ rises through zero and ε₂, with the free electrons' part, is 0.42.", "For light polarised in the direction in which the crystal conducts best, the ε₂ of the transitions between bands is already over 1 at 0.3 eV, the lowest energy that is looked at, so no onset is given. A clear window, in which it stays under 1 just above the plasmon, is looked for only where the plasmon lies under 5 eV.", "At 633 nm, by axis, ε is −14 + 11i at 35° from c, −8.9 + 17i at 46° from a and −5.1 + 16i along b. Depending on the polarisation, the reflectance runs from 57 to 74%, a contrast of 17 points.", "The absorption of a small sphere of it in water has no strong, clear peak between 0.5 and 5 eV, but rises to 117 μm² per μm³ by 5 eV. The sphere's plasmon needs ε₁ near −3.5 and a small ε₂.", "From 0.50 eV to 1.14 eV, ε₁ is negative for one polarisation and positive for another, and that is the widest of several such stretches. But to count as hyperbolic it has to be larger in size than ε₂ in both, and no such range is 0.05 eV wide. Within that stretch it comes nearest at 0.60 eV, where ε is −12 + 94i at 3° from c and 5.6 + 62i nearly perpendicular to the bc plane.", "The remaining notes are on the crystal's structure and ground state.", "Another structure of this formula, one from Alexandria in space group C2/m, lies 19 meV per atom below the crystal."]}, "run_times": {"this_property": ["r²SCAN single point with independent-particle optics (10 atoms, 240 k-points, 149 bands, k·p interpolation between the k-points): 70 s on 16 vCPUs (Intel Xeon)."]}}